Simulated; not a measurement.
{"formula": "K4Si23", "space_group": "Pm-3n", "property": "sound speeds, the Debye temperature, and rough estimates of the thermal conductivity", "method": {"name": "Christoffel's equation for sound, starting from the crystal as relaxed in r²SCAN+D3", "program": "dft", "run_in": "r²SCAN+D3", "by_quantity": ["Debye temperature, longitudinal speed of sound, transverse speed of sound: r²SCAN+D3, from the elastic constants"], "in_general": "The elastic constants, from strained cells in the ground state's own method, give the speeds and the Debye temperature. Cahill's model gives the conductivity of a glass, and Slack's formula a rough one for the crystal, with no scattering calculated and the anharmonicity guessed from Poisson's ratio. In our test on 51 measured crystals, with r²SCAN's elastic constants, Slack's was typically off by a factor of 2.6, either way. The ground state's own program gives the stresses. Our own scripts fit the elastic constants to them, and apply the published formulas."}, "structure": {"cell": {"a": 10.243}, "sites": [["K", "2a", 0, 0, 0], ["K", "6c", 0.25, 0, 0.5], ["Si", "6d", 0.25, 0.5, 0], ["Si", "16i", 0.1848, 0.1848, 0.1848], ["Si", "24k", 0, 0.1183, 0.3069]], "relaxed_in": "r²SCAN+D3", "starting_structure": "a calculated one from the Materials Project"}, "values": {"longitudinal_sound_speed_of_a_polycrystal_in_km/s": 8.18, "shear_sound_speed_of_a_polycrystal_in_km/s": 4.97, "Debye_mean_of_the_sound_speeds_in_km/s": 5.48, "highest_sound_speed_in_any_direction_in_km/s": 8.35, "lowest_sound_speed_in_any_direction_in_km/s": 4.67, "acoustic_impedance_of_a_polycrystal_in_MRayl": 20.3, "Debye_temperature_from_the_elastic_constants_in_K": 603, "least_lattice_thermal_conductivity_at_300_K_by_Cahill's_model_in_W/(m_K)": 1.1, "lattice_thermal_conductivity_at_300_K_by_Slack's_formula_in_W/(m_K)": null}, "notes_on_the_results": {"notes": ["Sound, from the elastic constants by the DFT code's r²SCAN+D3: in a polycrystal 8.18 km/s lengthwise and 4.97 in shear, from a bulk modulus of 84.2 GPa, a shear modulus of 61.2 GPa and a density of 2.48 g/cm³. Its acoustic impedance is 20.3 MRayl.", "The three waves' speeds in km/s are 7.94, 5.18 and 5.18 along a. Over all directions they range from 4.67 to 8.35.", "Debye temperature: 603 K, from a mean speed of 5.48 km/s, which is over the single crystal's directions and weights the slowest waves most.", "Cahill's model gives 1.10 W/(m K) at 300 K for the conductivity that its lattice would have as a glass, which is roughly the least that it could have.", "In r²SCAN+D3 it is a metal, whose electrons carry and scatter heat, so Slack's estimate is left out."]}, "run_times": {"this_calculation": ["r²SCAN+D3 relaxation in a fixed cell for the elastic constants, 2 runs (54 atoms, 7×7×7 k-mesh): 3.8 min (5 steps) and 4.5 min (6 steps) on 16 vCPUs (AMD EPYC)."]}}